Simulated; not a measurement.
{"series": "Ions by the loss of NHtBu from MCl3(NHtBu), in the gas", "what_changes": "the central atom, M", "about": "These values are gathered from the members' own records, and the series may have further members that aren't given here. A pair of members is compared in the methods that have both. The methods disagree on it if two put it in opposite orders, each by more than any stated margin, and it's otherwise too close to tell if one is within that margin. Signs are counted likewise. A percentage is null where the mean size is within the margin. Agreement between methods doesn't show that they're right.", "quantities": [{"quantity": "the threshold at 0 K of dissociative attachment, with the electron on what is lost, in eV", "methods_and_checks": ["A threshold is the least energy that an electron has to bring for the parts at rest, with no barrier or resonance calculated, and a negative one means that the step gives out energy. Single points in PySCF, in a triple-zeta basis with diffuse functions (quadruple zeta for CCSD(T)), on ωB97X-D3(BJ) structures, with a shared spin–orbit shift and, unless the value is vertical, zero-point energy. A member may never have been made. Each ion has the lowest form that any start reached. Other isomers weren't searched for, and may lie lower. Thresholds of attachment aren't checked against measurements."], "members": [{"member": "e⁻ + TiCl3(NHtBu) → TiCl3 + NHtBu⁻", "ωB97M-V": 2.42, "PBE0-D3(BJ)": 2.64, "r²SCAN-D4": 2.8, "B2GP-PLYP-D3(BJ)": 2.88}, {"member": "e⁻ + ZrCl3(NHtBu) → ZrCl3 + NHtBu⁻", "ωB97M-V": 3.41, "PBE0-D3(BJ)": 3.47, "r²SCAN-D4": 3.37, "B2GP-PLYP-D3(BJ)": 3.58}, {"member": "e⁻ + HfCl3(NHtBu) → HfCl3 + NHtBu⁻", "ωB97M-V": 3.83, "PBE0-D3(BJ)": 3.83, "r²SCAN-D4": 3.73, "B2GP-PLYP-D3(BJ)": 3.93}, {"member": "e⁻ + VCl3(NHtBu) → VCl3 + NHtBu⁻", "note": "In the reference determinant of B2GP-PLYP-D3(BJ), VCl3(NHtBu) is a mixture of spins (⟨S²⟩ is 1.34, against 0.75 for a pure doublet), which makes B2GP-PLYP-D3(BJ) less sure.", "ωB97M-V": 2.02, "PBE0-D3(BJ)": 2.26, "r²SCAN-D4": 2.5, "B2GP-PLYP-D3(BJ)": 1.81}, {"member": "e⁻ + SiCl3(NHtBu) → SiCl3 + NHtBu⁻", "ωB97M-V": 3.82, "PBE0-D3(BJ)": 3.67, "r²SCAN-D4": 3.49, "B2GP-PLYP-D3(BJ)": 3.75, "CCSD(T)": 3.74}, {"member": "e⁻ + GeCl3(NHtBu) → GeCl3 + NHtBu⁻", "ωB97M-V": 2.64, "PBE0-D3(BJ)": 2.62, "r²SCAN-D4": 2.44, "B2GP-PLYP-D3(BJ)": 2.73}, {"member": "e⁻ + SnCl3(NHtBu) → SnCl3 + NHtBu⁻", "ωB97M-V": 2.16, "PBE0-D3(BJ)": 2.12, "r²SCAN-D4": 1.95, "B2GP-PLYP-D3(BJ)": 2.19}], "agreement": {"margin": 0.05, "all methods": {"on_each_member's_sign": {"agree": 7, "disagree": 0}, "on_each_pair's_order": {"agree": 17, "disagree": 3, "too_close_to_tell": 1}}, "PBE0-D3(BJ) against ωB97M-V": {"on_each_member's_sign": {"agree": 7, "disagree": 0}, "on_each_pair's_order": {"agree": 18, "disagree": 1, "too_close_to_tell": 2}, "mean_difference": 0.0443, "mean_absolute_difference_as_percent_of_the_mean_size": 3.6, "mean_absolute_difference_in_changes_between_members_as_percent_of_their_mean_size": 18.2}, "r²SCAN-D4 against ωB97M-V": {"on_each_member's_sign": {"agree": 7, "disagree": 0}, "on_each_pair's_order": {"agree": 17, "disagree": 3, "too_close_to_tell": 1}, "mean_difference": -0.00286, "mean_absolute_difference_as_percent_of_the_mean_size": 8.6, "mean_absolute_difference_in_changes_between_members_as_percent_of_their_mean_size": 38.7}, "B2GP-PLYP-D3(BJ) against ωB97M-V": {"on_each_member's_sign": {"agree": 7, "disagree": 0}, "on_each_pair's_order": {"agree": 19, "disagree": 1, "too_close_to_tell": 1}, "mean_difference": 0.0814, "mean_absolute_difference_as_percent_of_the_mean_size": 5.6, "mean_absolute_difference_in_changes_between_members_as_percent_of_their_mean_size": 26.3}}}, {"quantity": "the threshold at 0 K of dissociative ionisation, in eV", "methods_and_checks": ["A threshold is the least energy that an electron has to bring for the parts at rest, with no barrier or resonance calculated, and a negative one means that the step gives out energy. Single points in PySCF, in a triple-zeta basis with diffuse functions (quadruple zeta for CCSD(T)), on ωB97X-D3(BJ) structures, with a shared spin–orbit shift and, unless the value is vertical, zero-point energy. A member may never have been made. Each ion has the lowest form that any start reached. Other isomers weren't searched for, and may lie lower. The check that follows covers only the members that are marked as within it. On 16 measured thresholds of dissociative ionisation (of halomethanes, three hydrides and three carbonyls), ωB97M-V is off by a mean of 0.25 eV (2.1%), which passes the limit of 3% that was set beforehand, as do its trends."], "members": [{"member": "e⁻ + TiCl3(NHtBu) → TiCl3⁺ + NHtBu + 2 e⁻", "ωB97M-V": 12.34, "PBE0-D3(BJ)": 12.23, "r²SCAN-D4": 12.1, "B2GP-PLYP-D3(BJ)": 12.37}, {"member": "e⁻ + ZrCl3(NHtBu) → ZrCl3⁺ + NHtBu + 2 e⁻", "ωB97M-V": 12.04, "PBE0-D3(BJ)": 11.9, "r²SCAN-D4": 11.77, "B2GP-PLYP-D3(BJ)": 12.13}, {"member": "e⁻ + HfCl3(NHtBu) → HfCl3⁺ + NHtBu + 2 e⁻", "ωB97M-V": 12.34, "PBE0-D3(BJ)": 12.19, "r²SCAN-D4": 12.14, "B2GP-PLYP-D3(BJ)": 12.41}, {"member": "e⁻ + SiCl3(NHtBu) → SiCl3⁺ + NHtBu + 2 e⁻", "ωB97M-V": 12.31, "PBE0-D3(BJ)": 12.23, "r²SCAN-D4": 12.1, "B2GP-PLYP-D3(BJ)": 12.31, "CCSD(T)": 12.38}, {"member": "e⁻ + GeCl3(NHtBu) → GeCl3⁺ + NHtBu + 2 e⁻", "ωB97M-V": 11.86, "PBE0-D3(BJ)": 11.76, "r²SCAN-D4": 11.67, "B2GP-PLYP-D3(BJ)": 11.92}, {"member": "e⁻ + SnCl3(NHtBu) → SnCl3⁺ + NHtBu + 2 e⁻", "ωB97M-V": 11.56, "PBE0-D3(BJ)": 11.43, "r²SCAN-D4": 11.36, "B2GP-PLYP-D3(BJ)": 11.6}], "agreement": {"margin": 0.05, "all methods": {"on_each_member's_sign": {"agree": 6, "disagree": 0}, "on_each_pair's_order": {"agree": 12, "disagree": 0, "too_close_to_tell": 3}}, "PBE0-D3(BJ) against ωB97M-V": {"on_each_member's_sign": {"agree": 6, "disagree": 0}, "on_each_pair's_order": {"agree": 12, "disagree": 0, "too_close_to_tell": 3}, "mean_difference": -0.118, "mean_absolute_difference_as_percent_of_the_mean_size": 1.0, "mean_absolute_difference_in_changes_between_members_as_percent_of_their_mean_size": 8.7}, "r²SCAN-D4 against ωB97M-V": {"on_each_member's_sign": {"agree": 6, "disagree": 0}, "on_each_pair's_order": {"agree": 12, "disagree": 0, "too_close_to_tell": 3}, "mean_difference": -0.218, "mean_absolute_difference_as_percent_of_the_mean_size": 1.8, "mean_absolute_difference_in_changes_between_members_as_percent_of_their_mean_size": 9.4}, "B2GP-PLYP-D3(BJ) against ωB97M-V": {"on_each_member's_sign": {"agree": 6, "disagree": 0}, "on_each_pair's_order": {"agree": 12, "disagree": 0, "too_close_to_tell": 3}, "mean_difference": 0.0483, "mean_absolute_difference_as_percent_of_the_mean_size": 0.4, "mean_absolute_difference_in_changes_between_members_as_percent_of_their_mean_size": 10.5}}}, {"quantity": "the threshold at 0 K of dissociative attachment, with the electron on what remains, in eV", "methods_and_checks": ["A threshold is the least energy that an electron has to bring for the parts at rest, with no barrier or resonance calculated, and a negative one means that the step gives out energy. Single points in PySCF, in a triple-zeta basis with diffuse functions (quadruple zeta for CCSD(T)), on ωB97X-D3(BJ) structures, with a shared spin–orbit shift and, unless the value is vertical, zero-point energy. A member may never have been made. Each ion has the lowest form that any start reached. Other isomers weren't searched for, and may lie lower. Thresholds of attachment aren't checked against measurements."], "members": [{"member": "e⁻ + TiCl3(NHtBu) → TiCl3⁻ + NHtBu", "ωB97M-V": 0.98, "PBE0-D3(BJ)": 1.21, "r²SCAN-D4": 1.59, "B2GP-PLYP-D3(BJ)": 1.61}, {"member": "e⁻ + ZrCl3(NHtBu) → ZrCl3⁻ + NHtBu", "note": "The methods disagree on the spin of ZrCl3⁻: the triplet is lower in PBE0-D3(BJ), by up to 0.02 eV. The relaxed ZrCl3⁻ is taken as the singlet in every method. In the reference determinant of B2GP-PLYP-D3(BJ), ZrCl3⁻ is a mixture of spins (⟨S²⟩ is 0.62, against 0.00 for a pure singlet), which makes B2GP-PLYP-D3(BJ) less sure.", "ωB97M-V": 2.73, "PBE0-D3(BJ)": 2.79, "r²SCAN-D4": 2.72, "B2GP-PLYP-D3(BJ)": 3.0}, {"member": "e⁻ + HfCl3(NHtBu) → HfCl3⁻ + NHtBu", "ωB97M-V": 3.23, "PBE0-D3(BJ)": 3.24, "r²SCAN-D4": 3.26, "B2GP-PLYP-D3(BJ)": 3.33}, {"member": "e⁻ + SiCl3(NHtBu) → SiCl3⁻ + NHtBu", "ωB97M-V": 1.53, "PBE0-D3(BJ)": 1.48, "r²SCAN-D4": 1.43, "B2GP-PLYP-D3(BJ)": 1.63, "CCSD(T)": 1.63}, {"member": "e⁻ + GeCl3(NHtBu) → GeCl3⁻ + NHtBu", "ωB97M-V": -0.5, "PBE0-D3(BJ)": -0.51, "r²SCAN-D4": -0.64, "B2GP-PLYP-D3(BJ)": -0.35}, {"member": "e⁻ + SnCl3(NHtBu) → SnCl3⁻ + NHtBu", "ωB97M-V": -1.2, "PBE0-D3(BJ)": -1.26, "r²SCAN-D4": -1.39, "B2GP-PLYP-D3(BJ)": -1.21}], "agreement": {"margin": 0.05, "all methods": {"on_each_member's_sign": {"agree": 6, "disagree": 0}, "on_each_pair's_order": {"agree": 14, "disagree": 1}}, "PBE0-D3(BJ) against ωB97M-V": {"on_each_member's_sign": {"agree": 6, "disagree": 0}, "on_each_pair's_order": {"agree": 15, "disagree": 0}, "mean_difference": 0.03, "mean_absolute_difference_as_percent_of_the_mean_size": 4.1, "mean_absolute_difference_in_changes_between_members_as_percent_of_their_mean_size": 5.6}, "r²SCAN-D4 against ωB97M-V": {"on_each_member's_sign": {"agree": 6, "disagree": 0}, "on_each_pair's_order": {"agree": 14, "disagree": 1}, "mean_difference": 0.0333, "mean_absolute_difference_as_percent_of_the_mean_size": 10.6, "mean_absolute_difference_in_changes_between_members_as_percent_of_their_mean_size": 14.2}, "B2GP-PLYP-D3(BJ) against ωB97M-V": {"on_each_member's_sign": {"agree": 6, "disagree": 0}, "on_each_pair's_order": {"agree": 14, "disagree": 0, "too_close_to_tell": 1}, "mean_difference": 0.207, "mean_absolute_difference_as_percent_of_the_mean_size": 12.4, "mean_absolute_difference_in_changes_between_members_as_percent_of_their_mean_size": 11.6}}}]}